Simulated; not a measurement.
{"formula": "Bi12GeO20", "space_group": "I23", "property": "the electronic permittivity and Born charges in a chosen functional, on the same structure", "method": {"name": "the electrons' response, starting from the crystal as relaxed in r²SCAN", "program": "our DFT code", "settings": {"functional": "hse06"}, "run_in": "HSE06", "as_run": ["Our DFT code calculated the response to a field by perturbation theory in HSE06, on the structure from r²SCAN."], "by_quantity": ["birefringence: HSE06, on the structure from r²SCAN, of the electrons alone, at long wavelengths; in size", "electronic permittivity: HSE06, on the structure from r²SCAN", "refractive index: HSE06, on the structure from r²SCAN, of the electrons alone, at long wavelengths"], "in_general": "Perturbation theory in the chosen functional, with no U, gives the electrons' response to a uniform field, with local fields and exchange and correlation. The structure and magnetic order stay the ground state's, so a difference between functionals is the electrons' alone. Against about 20 crystals' measurements, the mean permittivity in PBEsol was typically 10% high, in r²SCAN 4% high and in HSE06 2% off, more at narrow gaps. Our DFT code, or in a repeat VASP, gives the permittivity and the Born charges, and our own scripts impose the crystal's symmetry and the charges' sum rule, and take square roots for the indices."}, "notes": ["Our DFT code calculated the response to a field by perturbation theory in HSE06, on the structure from r²SCAN."], "values": {"electronic_permittivity_in_HSE06": 5.36, "refractive_index_in_HSE06": 2.316, "birefringence_in_HSE06": 0}, "structure": {"cell": {"a": 10.191}, "sites": [["Bi", "24f", 0.0165, 0.1762, 0.6813], ["Ge", "2a", 0, 0, 0], ["O", "8c", 0.1003, 0.1003, 0.1003], ["O", "8c", 0.3049, 0.3049, 0.3049], ["O", "24f", 0.0127, 0.3663, 0.2515]], "relaxed_in": "r²SCAN", "starting_structure": "a measured one from the Crystallography Open Database"}, "notes_on_the_results": {"notes": ["Electronic permittivity ε∞, with the ions held: 5.36. Well below the gap and above the vibrations, the mean gives a refractive index of 2.316.", "Born charges in e, as means over directions: Bi +4.28 (principal values +3.38, +4.41 and +5.05), Ge +3.28, O1 −2.64, O2 −2.84 (principal values −3.63, −3.63 and −1.26), O3 −2.73 (principal values −4.05, −2.56 and −1.58)."]}, "run_times": {"this_calculation": ["Our DFT code, HSE06 single point (33 atoms, 2×2×2 k-mesh): 45 s on 16 vCPUs (AMD EPYC).", "Our DFT code, HSE06 DFPT permittivity and Born charges with their ground state, 2 runs (33 atoms): 4.5 min (2×2×2 k-mesh) and 7.7 min (3×3×3 k-mesh) on 32 vCPUs.", "Our DFT code, r²SCAN DFPT permittivity and Born charges with their ground state, 2 runs (33 atoms): 45 s (2×2×2 k-mesh) and 6.4 min (3×3×3 k-mesh, 4×4×4 k-mesh for the field's response in a reduced basis) on 16 vCPUs.", "Together these used 8.6 vCPU-hours."]}}